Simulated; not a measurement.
{"property": "formation energy and charge levels of a defect in a 2D semiconductor or insulator", "host": "monolayer WSSe (Janus 2H)", "formula": "WSSe", "defect": "the atoms of NH on a site of S", "symbol": "NH_S", "series": ["Groups on a site of S, in monolayer WSSe, with what is put in changing", "Monolayers with NH on the site of an anion, with the host changing"], "method": "Plane-wave PAW DFT in our DFT code, on a free-standing monolayer that repeats only in its plane, with no symmetry and no vibrations. r²SCAN+rVV10 made 62 rough relaxations in a cell of 48 sites at one k-point, from different sites, remade bonds, random moves and net spins, and from the lowest neutral shapes among 120 relaxations in a learned potential. The search had no starts from the learned potential PET-MAD. In 3,051 other cases its starts gave a neutral form over 0.1 eV (4% of a typical gap) below the other first starts' in 1.0%, and such a form of another defect in 2.4%. That test covered only neutral states. r²SCAN+rVV10 relaxed the lowest few at each charge in the main cell of 108 sites at Γ, and HSE06, which has no dispersion here, relaxed the lowest few of those, and each charge's shape at the next. r²SCAN+rVV10 also tried HSE06's lowest. rev-vdW-DF2 relaxed only r²SCAN+rVV10's lowest, or failing that HSE06's. Each of these three functionals has its own lattice, which is held. Forces were brought under 0.025 eV/Å. The charges from −2 to +2 were tried. The screened hybrid is a single point on HSE06's structure. It is r²SCAN with a share of exact exchange that follows the sheet's calculated screening, from 7% at short range to 100% at long range. Spin–orbit coupling is only in the values that name it, which are single points with any moment along the normal. Each listed charge's lowest state in the main cell was tested by our DFT code's search for lower electronic states. A charged cell is corrected to a lone defect by our own form of the dielectric-slab correction (after Komsa and others, Phys. Rev. X 4, 031044), with r²SCAN+rVV10's static polarisabilities and the far atoms' potentials.", "lab_check_and_known_error": "This kind missed its lab check for levels, sites and ionisation energies, and passed it for the type of doping. The levels were measured by tunnelling in Mo and W dichalcogenides on substrates, while these sheets are free, and are themselves uncertain by 0.1 to 0.35 eV. With spin–orbit shifts added, HSE06's one-electron levels missed 21 measured depths by 0.30 eV on average (14% of the gap, against a mark of 10%), mostly by being shallower, and ordered 87% of clearly different pairs rightly. Its charge transition levels missed 12 by 0.29 eV (15%), the screened hybrid's by 0.27 (14%), and both ordered only 55% rightly. HSE06 had the measured type of doping in 24 of 26 cases, and the site, shape or spin in 10 of 14, some of them measured on thicker crystals, and two hosts' ionisation energies missed by 3% on average. Before doubtful measurements were set aside those were 25 of 29, 10 of 15 and, for three hosts, 6%. No formation energy was checked against a measurement. In r²SCAN+rVV10, and mostly in Mo and W dichalcogenides, a cell about twice as large moved formation energies and levels by 0.02 eV on average (under 1% of the mean energy or gap), though a shallow carrier's can move by 0.2. In that functional VASP repeated 49 formation energies to 0.02 eV on average (0.7% of their mean size), and 99 levels to under 0.01 eV (0.3% of the gap). In 59 cases from across this kind, a search with three times the starts found an HSE06 state that was over 0.1 eV lower (4% of a typical gap) at 10 of 195 charges, by up to 0.85 eV, though at none in a Mo or W dichalcogenide.", "definitions": "A defect counts as named while its guests stay near their sites and no other atom leaves its own by most of a bond. Other defects of the same atoms, such as swaps, weren't searched in full. Charge transition levels are thermodynamic, between the lowest shapes and spins found at each charge, and include the weakly screened energy of charging a sheet in vacuum. Of the band gaps, only the screened hybrid's and G₀W₀'s have that energy too, so a level just beyond another method's edge (a negative depth) can be inside a free sheet's gap. The screened hybrid's depths can be a few tenths of an eV too large, as its gap is mostly wider than G₀W₀'s and lacks spin–orbit coupling. A substrate or a dielectric would narrow the gap, and make donors and acceptors shallower. A carrier spreads over the cell if its mean weight on the outer half of the atoms is over 60% of that on all. A charge that is only such a carrier isn't counted, and a method that doesn't hold a charge has no value for its levels. A defect that is positive at mid-gap acts as a donor, and one that is negative as an acceptor, while a neutral one may still be a deep trap. There two charges are given where a level lies within 0.1 eV, and a neutral defect's spread carrier counts as given up. The screening length is 2π times the in-plane polarisability. One-electron levels are Kohn–Sham eigenvalues above that method's valence band, aligned by the far atoms with no charge correction. They're among the ten bands on either side of the last filled one, less those that spread over the cell. Without spin or spin–orbit coupling each holds two electrons. HSE06's solid reservoirs have r²SCAN+rVV10's cells, which are scaled to its own minimum unless they hold layers, chains or molecules. In a limit that is rich in one of the host's elements, the monolayer sets the other's, and no further compound is considered. A method in which the monolayer is unstable against its elements has no such limits. Heights count from the bent sheet, and nearest atoms are in Å from the defect's middle, with z along the normal. Moments are Hirshfeld's. A small v is a vacancy.", "notes": ["At the charge +2, r²SCAN+rVV10 didn't hold a further hole at the defect.", "At the charge +1, r²SCAN+rVV10 didn't hold a further hole at the defect.", "At the charge -1, r²SCAN+rVV10 didn't hold a further electron at the defect.", "At the charge -2, r²SCAN+rVV10 didn't hold a further electron at the defect."], "host_values": {"vacuum": "Energies count from the mean of the two faces' vacuum levels. In HSE06 that of the S face, at positive z, lies 0.74 eV above the Se face's.", "lattice_constants_Å": {"HSE06": [3.222], "r²SCAN+rVV10": [3.234], "rev-vdW-DF2": [3.238]}, "bonds_in_HSE06_Å": {"W–S": [2.41], "W–Se": [2.52]}, "band_gap_eV": {"HSE06": 2.24, "screened hybrid": 2.76, "r²SCAN+rVV10": 1.85, "rev-vdW-DF2": 1.74, "r²SCAN+rVV10 with spin–orbit coupling": 1.58, "G₀W₀ from r²SCAN, on HSE06's structure": 2.54}, "valence_band_from_the_vacuum_eV": {"HSE06": -5.82, "screened hybrid": -6.12, "r²SCAN+rVV10": -5.67, "rev-vdW-DF2": -5.64, "r²SCAN+rVV10 with spin–orbit coupling": -5.43}, "static_screening_length_in_r²SCAN+rVV10_Å": 41.2, "formation_energy_eV_per_formula_unit": {"HSE06": -2.31, "r²SCAN+rVV10": -2.05, "rev-vdW-DF2": -1.95}}, "formation_energy_when_neutral_eV": {"from N₂ gas, H₂ gas and α-S": {"HSE06": 0.33, "r²SCAN+rVV10": 0.12, "rev-vdW-DF2": 0.17}}, "charge_with_the_Fermi_level_at_mid_gap": {"HSE06": "0", "screened hybrid": "0", "r²SCAN+rVV10": "0", "rev-vdW-DF2": "0"}, "charges_stable_within_the_gap": {"HSE06": [0], "screened hybrid": [0]}, "charge_transition_levels": [], "agreement_of_the_methods": "HSE06, r²SCAN+rVV10 and rev-vdW-DF2 agree on the sign of the formation energy from the elements, and span 0.21 eV, or 64% of the largest. HSE06, screened hybrid, r²SCAN+rVV10 and rev-vdW-DF2 agree on its charge at mid-gap.", "states": [{"charge": 0, "method": "HSE06", "net_spin_μB": 0, "structure": "One N lies 0.49 Å inwards from a site of S, with 1 H at 1.01 Å and 3 W at 2.10 Å. One H lies 0.52 Å outwards from a site of S, with 1 N at 1.01 Å.", "Bader_charges_e": ["N -1.36", "H +0.42"], "one_electron_levels_in_the_gap_eV": {"HSE06": [], "r²SCAN+rVV10 with spin–orbit coupling": []}, "nearest_atoms": ["N 0.00 0.00 1.06", "H 0.00 0.00 2.08", "W 0.00 -1.80 -0.01", "W 1.56 0.90 0.00", "W -1.56 0.90 0.00", "Se 0.00 0.00 -1.76", "S -1.58 2.74 1.56", "S 1.58 -2.74 1.56", "S 1.58 2.74 1.56", "S -3.16 0.00 1.56", "S -1.58 -2.74 1.56", "S 3.16 0.00 1.56", "W 3.21 -1.85 0.04", "W -3.21 -1.85 0.04", "W 0.00 3.71 0.04"]}], "lowest_neutral_shapes_of_the_search": [{"method": "r²SCAN+rVV10, roughly, in the small cell", "above_the_lowest_eV": 0.0, "net_spin_μB": 0, "structure": "One N lies 0.49 Å inwards from a site of S, with 1 H at 1.02 Å and 3 W at 2.11 Å. One H lies 0.53 Å outwards from a site of S, with 1 N at 1.02 Å."}, {"method": "r²SCAN+rVV10, roughly, in the small cell", "above_the_lowest_eV": 2.07, "net_spin_μB": 0, "structure": "One N lies 0.54 Å inwards from a site of S, with 3 W at 2.01 and 2.04 (×2) Å. One H lies 0.09 Å from the sheet's middle plane, in a hollow, with 3 W at 1.86 Å."}, {"method": "r²SCAN+rVV10, roughly, in the small cell", "above_the_lowest_eV": 2.24, "net_spin_μB": 0, "structure": "One N lies 0.55 Å inwards from a site of S, with 3 W at 1.99 and 2.02 (×2) Å. One H lies 1.25 Å beyond the sheet's outer plane of atoms, in line with a site of S along the normal, with 1 S at 1.36 Å."}], "run_times": ["r²SCAN+rVV10 single point in our DFT code (48 atoms): 16 s on 4 vCPUs (AMD EPYC).", "r²SCAN+rVV10 rough relaxations of the search, up to eight in turn, in our DFT code, 14 runs (49 atoms): 95 to 1,424 s each on 4 vCPUs (AMD EPYC 9755).", "relaxations with a learned potential, and not DFT (49 atoms): 9 s on one shared H100.", "r²SCAN+rVV10 single point in our DFT code, 3 runs (108 to 109 atoms): 44 to 105 s each on 16 vCPUs (AMD EPYC, AMD EPYC 9755).", "r²SCAN+rVV10 relaxation in our DFT code, 7 runs (109 atoms): 113 to 514 s each on 16 vCPUs (AMD EPYC 9755).", "HSE06 single point in our DFT code (108 atoms): 11 s on one H200.", "HSE06 relaxation in our DFT code (109 atoms): 15 s on one H100.", "HSE06 search for a lower electronic state in our DFT code (109 atoms): 70 s on one H100.", "r²SCAN+rVV10 search for a lower electronic state in our DFT code (109 atoms): 1,109 s on 16 vCPUs (AMD EPYC 9755).", "screened hybrid single point in our DFT code (108 atoms): 29 s on one H200.", "screened hybrid single point with a search for a lower electronic state in our DFT code (109 atoms): 50 s on one H100.", "rev-vdW-DF2 single point in our DFT code (108 atoms): 94 s on 16 vCPUs (Intel Xeon).", "rev-vdW-DF2 relaxation with a search for a lower electronic state in our DFT code (109 atoms): 130 s on 16 vCPUs (AMD EPYC 9755).", "r²SCAN+rVV10 spin–orbit single point in our DFT code (108 atoms): 13 s on one H200.", "r²SCAN+rVV10 spin–orbit single point with a search for a lower electronic state in our DFT code (109 atoms): 26 s on one H100."]}